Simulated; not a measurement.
{"formula": "Ag2BiAsS4", "space_group": "Imma", "property": "band gap", "method": {"name": "HSE06, without phonons or spin–orbit coupling, but for the values that name the coupling", "program": "dft", "known_error": "In our tests on 80 compounds of Cu or Ag, HSE06 missed the measured gap by 0.35 eV on average, and was usually too narrow."}, "notes": ["HSE06's band edges were sought on its k-mesh, at points where the ground state's bands lie at or near their edges, and where its own levels pointed to a narrower gap. So a place that symmetry doesn't fix is usually taken from those bands, and is only rough.", "The change that spin–orbit coupling makes to the gap is from HSE06 made self-consistent with it.", "Coordinates of k are in the reciprocal axes of the conventional cell."], "structure": {"cell": {"a": 7.645, "b": 7.909, "c": 10.963}, "sites": [["Ag", "4a", 0, 0, 0], ["Ag", "4c", 0.25, 0.25, 0.25], ["Bi", "4b", 0, 0, 0.5], ["As", "4d", 0.25, 0.25, 0.75], ["S", "8h", 0, 0.0174, 0.7546], ["S", "8i", 0.2416, 0.25, 0.9922]], "relaxed_in": "r²SCAN", "starting_structure": "a calculated one from the Alexandria database"}, "values": {"band_gap_eV": 0.62, "gap_type": "indirect", "valence_top_at": "zone-boundary point k = (0, 0, 1)", "conduction_bottom_at": "zone-boundary point k = (0.5, 0, 0.5)", "least_direct_gap_eV": 1.57, "least_direct_gap_at": "near k = (0, 0.67, 0)", "band_gap_with_spin_orbit_eV": 0.57, "least_direct_gap_with_spin_orbit_eV": 1.51}, "ground_state": {"method": "r²SCAN", "program": "dft", "energy_above_hull_meV_per_atom": 91, "band_gap_eV": 0.2, "band_gap_with_spin_orbit_eV": 0.18, "magnetic_order": "none"}, "run_times": {"this_property": ["HSE06 single point with band energies, 2 runs (16 atoms): 17 s (16 k-points, bands at 3 k-points) and 35 s (48 k-points, bands at 5 k-points) on 16 vCPUs (AMD EPYC).", "HSE06 single point (16 atoms, 48 k-points): 21 s on 16 vCPUs (AMD EPYC).", "HSE06+SOC single point with band energies (16 atoms, 16 k-points, bands at 3 k-points): 50 s on 32 vCPUs (AMD EPYC).", "Together these used 46 vCPU-minutes."]}}